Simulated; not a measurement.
{"material": "Rh₃Te₂ on AlGaN₂(000-1)", "family": "contacts to nitride semiconductors", "design": {"semiconductor": "AlGaN2", "face": "(000-1)", "contact": "Rh3Te2"}, "name": "Rh₃Te₂ on AlGaN₂(000-1)", "semiconductor": "AlGaN2", "semiconductor_face": "(000-1)", "contact": "Rh3Te2", "contact_structure": "relaxed from COD 2310516", "contact_space_group": "Cmcm", "spin": "none, so any magnetic order is left out", "terminating_element": null, "segregated_element": null, "method": "Periodic cells of alternating semiconductor and contact, each with two interfaces and its own orientation of the contact, which takes the strain. The learned potential PET-MAD chose each cell's endings and arrangement. Our DFT code then relaxed all but the semiconductor's middle in r²SCAN (PAW, 480 eV). A barrier joins r²SCAN's Fermi level to the bulk's HSE06 band edges through the electrostatic potential in that middle, with spin–orbit coupling in the valence edge. It is the named face's, and the interface energy is the mean of that face's and the opposite one's. The interface energy is against the bulk semiconductor and the strained contact, whose strain energy is the learned potential's, at the chemical potentials given, which are in the middle of any range that is left free, and against the pure element for any added atoms. That with no reservoir has each cell at the potentials that favour it least, of those that the two crystals allow with the difference between the two mixed elements held as given. A relaxation has settled once its forces are under 0.12 eV/Å and the next step promises under 0.03 eV, or once they are under 0.35 eV/Å and two steps have gained under 0.03 eV.", "check_against_measurements": {"summary": "This method failed its comparison with measurements on such contacts. Against published electron barriers of 13 contacts on GaN and AlN, it was 1.16 eV off (root mean square), though studies of n-type and p-type layers differ by more than that among themselves. Within one study, the difference between two contacts was 1.00 eV off, which is worse than the 0.42 eV of predicting none. AlGaN₂, BN, most compounds and interface energies are unchecked. That comparison came before the search was made to favour stoichiometric faces, and a rerun of most of its cases was still worse than predicting none. The calculated gaps of GaN and AlN are 3.15 and 5.61 eV, against a measured 3.43 (Liu et al., MRS Proceedings) and 6.02 (Physical Review B 82, 075208, 2010). So these values are this method's, and aren't known to be a real contact's.", "properties": {}}, "notes": ["across this face the ordered alloy is a stack of pure planes, and each face is tried with only three of its four endings, so which parent compound's layer the contact meets, and a surplus of up to a plane, needn't be a preference", "on this polar face the barrier is rough, as the potential's slope in the semiconductor's middle is followed in a straight line to the face", "every interface is clean and at 0 K; the search lets the outer 3 to 4 Å of each crystal mix, which for a reactive metal can take up most or all of the contact, as that may be only 11 Å thick", "the search is short and can miss the lowest arrangement, and the barriers have no image lowering or band bending", "the k-mesh is shifted to leave out the zone's centre, so states at a band's very edge aren't sampled; a negative barrier means that the Fermi level lies in the band, and its size is rough", "VASP supplied the band edges' small steps from the k-mesh to the true extrema, and the spin–orbit shift", "the two mixed elements' chemical potentials differ as the energies of formation of AlN and GaN do, or as nearly as the contact allows", "in choosing the cells, any more or less N than a stoichiometric face has was priced at whichever end of the semiconductor's range of chemical potentials favours it least", "AlGaN₂ is an ordered crystal, which stands for the alloy with equal parts", "the search could add or remove outer atoms, so the element that meets the contact needn't be the one that usually ends this face"], "electron_barrier_eV": 2.79, "hole_barrier_eV": 1.39, "hse06_band_gap_eV": 4.18, "interface_energy_J_per_m2": 2.17, "interface_energy_with_no_reservoir_J_per_m2": 2.34, "values_are": "means over the cells", "cells_without_a_result": 0, "barrier_standard_error_eV": 0.37, "barrier_standard_error_is": "from these cells' scatter", "chemical_potentials_against_the_elements_eV": {"Al": -2.6, "Ga": -0.65, "N": -0.65, "Rh": -0.23, "Te": -0.35}, "cells": [{"contact_face": "(001)", "contact_strains_percent": [0.3, -2.1], "area_angstrom2": 68.5, "formula": "Al40Ga32N72Rh27Te22", "electron_barrier_eV": 2.42, "hole_barrier_eV": 1.77, "interface_energy_J_per_m2": 2.15, "rough_electron_barrier_at_the_opposite_face_eV": 0.63, "k_mesh": [4, 4, 1], "largest_force_eV_per_angstrom": 0.054, "relaxation_settled": true, "thickest_mixed_layer_angstrom": 0.0, "contact_atoms": 49, "contact_atoms_over_3.6_angstrom_from_the_semiconductors": 36, "structure_from_the_learned_potential": {"lattice_angstrom": [[6.291, 5.448, 0.0], [-6.291, 5.448, 0.0], [-0.877, -4.344, 37.477]], "species": ["Rh", "Rh", "Rh", "Te", "Te", "Te", "Rh", "Rh", "Te", "Te", "Te", "Al", "Al", "Al", "Al", "N", "Al", "N", "N", "N", "N", "N", "N", "N", "Al", "Al", "Al", "Ga", "Ga", "Ga", "Ga", "Ga", "Ga", "N", "N", "Ga", "N", "N", "N", "N", "N", "N", "Ga", "Al", "Al", "Al", "Al", "Al", "Al", "Al", "Al", "N", "N", "N", "N", "N", "N", "N", "N", "Ga", "Ga", "Ga", "Ga", "Ga", "Ga", "Ga", "Ga", "N", "N", "N", "N", "N", "N", "N", "N", "Al", "Al", "Al", "Al", "Al", "Al", "Al", "Al", "N", "N", "N", "N", "N", "N", "N", "N", "Ga", "Ga", "Ga", "Ga", "Ga", "Ga", "Ga", "Ga", "N", "N", "N", "N", "N", "N", "N", "N", "Al", "Al", "Al", "Al", "Al", "Al", "Al", "Al", "N", "N", "N", "N", "N", "N", "N", "N", "Ga", "Ga", "Ga", "Ga", "Ga", "Ga", "Ga", "Ga", "N", "N", "N", "N", "N", "N", "N", "N", "Al", "Al", "Al", "Al", "Al", "Al", "Al", "Al", "N", "N", "N", "N", "N", "N", "N", "N", "Rh", "Te", "Rh", "Te", "Rh", "Rh", "Te", "Te", "Rh", "Te", "Te", "Te", "Rh", "Rh", "Rh", "Rh", "Rh", "Te", "Te", "Te", "Rh", "Rh", "Rh", "Rh", "Rh", "Rh", "Te", "Te", "Te", "Rh", "Rh", "Rh", "Te", "Te", "Te", "Rh", "Rh", "Rh"], "cartesian_positions_angstrom": [[2.419, 7.731, -14.777], [2.422, 4.411, -14.695], [-3.82, 6.042, -14.669], [-0.16, 7.879, -14.587], [-0.169, 4.279, -14.609], [6.187, 6.068, -14.398], [-1.376, 9.576, -12.91], [-1.494, 2.58, -13.132], [-3.541, 4.185, -12.809], [-3.5, 7.967, -12.92], [3.143, 6.064, -12.839], [-1.569, 8.297, -10.628], [-1.532, 2.697, -10.621], [1.594, 2.695, -10.467], [1.63, 8.228, -10.346], [-1.598, 6.412, -10.035], [3.156, 5.449, -10.307], [0.03, 3.629, -9.96], [0.03, 9.051, -9.888], [3.127, 3.634, -9.859], [1.573, 6.397, -9.878], [-4.778, 6.301, -10.028], [4.736, 6.354, -9.883], [-3.066, 3.611, -9.824], [-0.01, 5.47, -10.043], [-0.113, -0.1, -10.635], [-3.153, 5.407, -10.432], [0.002, 3.575, -7.914], [3.143, 3.623, -7.893], [0.0, 9.085, -7.912], [-3.108, 3.623, -7.873], [4.741, 6.356, -7.916], [1.603, 6.39, -7.837], [-0.02, 5.445, -7.392], [-3.159, 5.46, -7.312], [-4.751, 6.327, -7.97], [0.001, 10.888, -7.274], [3.157, 5.446, -7.279], [1.575, 2.691, -7.3], [1.58, 8.196, -7.261], [-1.568, 8.184, -7.274], [-1.556, 2.707, -7.255], [-1.621, 6.405, -7.926], [-3.15, 5.453, -5.378], [-1.569, 8.173, -5.361], [-1.566, 2.719, -5.353], [-0.008, 5.444, -5.396], [1.573, 8.181, -5.352], [0.003, -0.001, -5.365], [1.575, 2.712, -5.374], [3.152, 5.444, -5.361], [-4.718, 6.353, -4.822], [3.143, 3.626, -4.829], [-3.141, 3.636, -4.827], [-1.571, 6.35, -4.842], [-0.001, 9.08, -4.818], [4.719, 6.352, -4.817], [0.007, 3.637, -4.838], [1.564, 6.351, -4.846], [-4.718, 6.356, -2.846], [3.145, 3.632, -2.846], [-3.145, 3.632, -2.846], [-1.573, 6.356, -2.846], [0.0, 9.08, -2.846], [4.718, 6.356, -2.846], [0.0, 3.632, -2.846], [1.573, 6.356, -2.846], [-3.145, 5.448, -2.178], [-1.573, 8.172, -2.178], [-1.573, 2.724, -2.178], [0.0, 5.448, -2.178], [1.573, 8.172, -2.178], [0.0, 0.0, -2.178], [1.573, 2.724, -2.178], [3.145, 5.448, -2.178], [-3.145, 5.448, -0.286], [-1.573, 8.172, -0.286], [-1.573, 2.724, -0.286], [0.0, 5.448, -0.286], [1.573, 8.172, -0.286], [0.0, 0.0, -0.286], [1.573, 2.724, -0.286], [3.145, 5.448, -0.286], [-4.718, 6.356, 0.286], [3.145, 3.632, 0.286], [-3.145, 3.632, 0.286], [-1.573, 6.356, 0.286], [0.0, 9.08, 0.286], [4.718, 6.356, 0.286], [0.0, 3.632, 0.286], [1.573, 6.356, 0.286], [-4.718, 6.356, 2.252], [3.145, 3.632, 2.252], [-3.145, 3.632, 2.252], [-1.573, 6.356, 2.252], [0.0, 9.08, 2.252], [4.718, 6.356, 2.252], [0.0, 3.632, 2.252], [1.573, 6.356, 2.252], [-3.145, 5.448, 2.919], [-1.573, 8.172, 2.919], [-1.573, 2.724, 2.919], [0.0, 5.448, 2.919], [1.573, 8.172, 2.919], [0.0, 0.0, 2.919], [1.573, 2.724, 2.919], [3.145, 5.448, 2.919], [-3.145, 5.445, 4.811], [-1.571, 8.172, 4.816], [-1.571, 2.724, 4.814], [0.002, 5.448, 4.811], [1.575, 8.172, 4.81], [0.002, -0.0, 4.809], [1.572, 2.726, 4.812], [3.146, 5.452, 4.814], [-4.719, 6.354, 5.381], [3.144, 3.635, 5.378], [-3.147, 3.628, 5.398], [-1.573, 6.35, 5.383], [0.008, 9.08, 5.392], [4.722, 6.356, 5.389], [-0.002, 3.635, 5.391], [1.57, 6.361, 5.396], [0.015, 9.084, 7.35], [-1.568, 6.342, 7.34], [-3.144, 3.625, 7.36], [4.721, 6.357, 7.35], [3.137, 3.641, 7.335], [-0.004, 3.641, 7.355], [-4.722, 6.355, 7.334], [1.567, 6.362, 7.359], [-1.568, 8.171, 7.953], [-3.157, 5.446, 8.01], [1.566, 2.718, 7.992], [6.298, 5.447, 8.03], [3.141, 5.459, 8.002], [0.004, 5.455, 8.042], [1.579, 8.174, 8.077], [-1.572, 2.722, 8.028], [-1.615, 8.133, 9.815], [-3.145, 5.487, 9.896], [-0.016, 0.036, 9.925], [1.568, 2.744, 9.881], [3.17, 5.445, 9.895], [1.594, 8.15, 9.973], [-1.528, 2.696, 9.924], [-0.012, 5.446, 9.958], [3.154, 3.626, 10.325], [-4.723, 6.367, 10.482], [1.59, 6.343, 10.531], [-0.03, 9.064, 10.429], [-1.588, 6.365, 10.407], [0.012, 3.632, 10.447], [-3.111, 3.659, 10.485], [4.706, 6.346, 10.46], [3.072, 3.576, 12.444], [-0.565, 9.005, 12.462], [-1.784, 6.53, 12.521], [-2.589, 3.912, 12.558], [4.668, 5.98, 12.569], [0.1, 3.631, 12.582], [1.697, 1.479, 12.775], [1.844, 5.75, 12.799], [1.718, 3.546, 14.953], [-1.17, 7.015, 15.049], [5.14, 5.491, 15.074], [-0.844, 3.519, 15.107], [-4.815, 5.465, 15.034], [1.451, 7.053, 15.044], [-2.224, 5.178, 16.536], [4.045, 7.333, 16.536], [4.089, 3.529, 16.442], [1.928, 8.985, 16.79], [2.095, 5.374, 16.93], [-4.189, 7.153, 16.92], [-0.008, 10.869, 17.482], [-0.0, 7.119, 17.471], [0.116, 3.523, 17.507], [-3.811, 5.241, 18.893], [2.48, 7.225, 18.924], [2.534, 3.58, 18.908], [-1.196, 5.347, 18.977], [-1.202, 1.744, 18.977], [-1.163, 8.975, 18.919], [0.012, 10.768, 20.421], [0.046, 7.172, 20.424], [0.026, 3.577, 20.415], [2.051, 9.0, 20.938], [2.082, 5.349, 20.906], [-4.219, 7.154, 20.745], [-2.18, 5.444, 21.424], [4.077, 7.189, 21.417], [4.102, 3.456, 21.365]]}, "structure_relaxed_in_r2scan": {"lattice_angstrom": [[6.291, 5.448, 0.0], [-6.291, 5.448, 0.0], [-0.893, -4.399, 37.48]], "species": ["Rh", "Rh", "Rh", "Te", "Te", "Te", "Rh", "Rh", "Te", "Te", "Te", "Al", "Al", "Al", "Al", "N", "Al", "N", "N", "N", "N", "N", "N", "N", "Al", "Al", "Al", "Ga", "Ga", "Ga", "Ga", "Ga", "Ga", "N", "N", "Ga", "N", "N", "N", "N", "N", "N", "Ga", "Al", "Al", "Al", "Al", "Al", "Al", "Al", "Al", "N", "N", "N", "N", "N", "N", "N", "N", "Ga", "Ga", "Ga", "Ga", "Ga", "Ga", "Ga", "Ga", "N", "N", "N", "N", "N", "N", "N", "N", "Al", "Al", "Al", "Al", "Al", "Al", "Al", "Al", "N", "N", "N", "N", "N", "N", "N", "N", "Ga", "Ga", "Ga", "Ga", "Ga", "Ga", "Ga", "Ga", "N", "N", "N", "N", "N", "N", "N", "N", "Al", "Al", "Al", "Al", "Al", "Al", "Al", "Al", "N", "N", "N", "N", "N", "N", "N", "N", "Ga", "Ga", "Ga", "Ga", "Ga", "Ga", "Ga", "Ga", "N", "N", "N", "N", "N", "N", "N", "N", "Al", "Al", "Al", "Al", "Al", "Al", "Al", "Al", "N", "N", "N", "N", "N", "N", "N", "N", "Rh", "Te", "Rh", "Te", "Rh", "Rh", "Te", "Te", "Rh", "Te", "Te", "Te", "Rh", "Rh", "Rh", "Rh", "Rh", "Te", "Te", "Te", "Rh", "Rh", "Rh", "Rh", "Rh", "Rh", "Te", "Te", "Te", "Rh", "Rh", "Rh", "Te", "Te", "Te", "Rh", "Rh", "Rh"], "cartesian_positions_angstrom": [[2.414, 7.744, -14.827], [2.392, 4.464, -14.713], [-3.857, 6.072, -14.681], [-0.162, 7.918, -14.588], [-0.199, 4.319, -14.602], [6.175, 6.1, -14.297], [-1.384, 9.584, -12.906], [-1.554, 2.622, -13.171], [-3.576, 4.233, -12.813], [-3.53, 7.985, -12.931], [3.133, 6.088, -12.845], [-1.567, 8.312, -10.651], [-1.543, 2.697, -10.651], [1.601, 2.694, -10.494], [1.631, 8.238, -10.404], [-1.592, 6.407, -10.021], [3.165, 5.446, -10.345], [0.029, 3.634, -9.957], [0.034, 9.043, -9.872], [3.128, 3.633, -9.849], [1.565, 6.395, -9.878], [-4.784, 6.304, -10.009], [4.739, 6.362, -9.881], [-3.072, 3.611, -9.825], [-0.007, 5.468, -10.164], [-0.131, -0.12, -10.674], [-3.164, 5.409, -10.468], [0.002, 3.593, -7.939], [3.144, 3.624, -7.912], [0.006, 9.08, -7.93], [-3.11, 3.62, -7.9], [4.742, 6.359, -7.941], [1.586, 6.386, -7.874], [-0.022, 5.448, -7.341], [-3.156, 5.464, -7.309], [-4.756, 6.326, -8.002], [0.0, 10.886, -7.265], [3.15, 5.452, -7.275], [1.569, 2.694, -7.293], [1.584, 8.187, -7.247], [-1.569, 8.176, -7.267], [-1.55, 2.714, -7.249], [-1.61, 6.398, -7.961], [-3.15, 5.455, -5.393], [-1.57, 8.171, -5.372], [-1.566, 2.72, -5.364], [-0.009, 5.444, -5.397], [1.574, 8.178, -5.36], [0.002, -0.001, -5.374], [1.572, 2.713, -5.386], [3.149, 5.448, -5.374], [-4.718, 6.353, -4.812], [3.143, 3.629, -4.82], [-3.14, 3.639, -4.815], [-1.573, 6.352, -4.824], [-0.002, 9.08, -4.807], [4.719, 6.353, -4.806], [0.006, 3.635, -4.82], [1.566, 6.352, -4.825], [-4.718, 6.356, -2.846], [3.145, 3.632, -2.846], [-3.145, 3.632, -2.846], [-1.573, 6.356, -2.846], [0.0, 9.08, -2.846], [4.718, 6.356, -2.846], [0.0, 3.632, -2.846], [1.573, 6.356, -2.846], [-3.145, 5.448, -2.178], [-1.573, 8.172, -2.178], [-1.573, 2.724, -2.178], [0.0, 5.448, -2.178], [1.573, 8.172, -2.178], [0.0, 0.0, -2.178], [1.573, 2.724, -2.178], [3.145, 5.448, -2.178], [-3.145, 5.448, -0.286], [-1.573, 8.172, -0.286], [-1.573, 2.724, -0.286], [0.0, 5.448, -0.286], [1.573, 8.172, -0.286], [0.0, 0.0, -0.286], [1.573, 2.724, -0.286], [3.145, 5.448, -0.286], [-4.718, 6.356, 0.286], [3.145, 3.632, 0.286], [-3.145, 3.632, 0.286], [-1.573, 6.356, 0.286], [0.0, 9.08, 0.286], [4.718, 6.356, 0.286], [0.0, 3.632, 0.286], [1.573, 6.356, 0.286], [-4.718, 6.356, 2.252], [3.145, 3.632, 2.252], [-3.145, 3.632, 2.252], [-1.573, 6.356, 2.252], [0.0, 9.08, 2.252], [4.718, 6.356, 2.252], [0.0, 3.632, 2.252], [1.573, 6.356, 2.252], [-3.145, 5.448, 2.919], [-1.573, 8.172, 2.919], [-1.573, 2.724, 2.919], [0.0, 5.448, 2.919], [1.573, 8.172, 2.919], [0.0, 0.0, 2.919], [1.573, 2.724, 2.919], [3.145, 5.448, 2.919], [-3.146, 5.446, 4.82], [-1.572, 8.173, 4.823], [-1.572, 2.726, 4.82], [0.002, 5.45, 4.819], [1.574, 8.173, 4.816], [0.001, 0.002, 4.818], [1.57, 2.726, 4.819], [3.144, 5.454, 4.822], [-4.718, 6.357, 5.376], [3.142, 3.637, 5.368], [-3.147, 3.628, 5.391], [-1.572, 6.352, 5.374], [0.009, 9.082, 5.383], [4.721, 6.359, 5.383], [-0.004, 3.637, 5.384], [1.57, 6.365, 5.393], [0.015, 9.086, 7.351], [-1.566, 6.344, 7.342], [-3.141, 3.628, 7.363], [4.719, 6.36, 7.356], [3.133, 3.644, 7.336], [-0.005, 3.644, 7.359], [-4.723, 6.359, 7.347], [1.57, 6.367, 7.372], [-1.571, 8.174, 7.935], [-3.149, 5.447, 7.988], [1.565, 2.726, 7.98], [6.292, 5.447, 8.008], [3.143, 5.458, 7.988], [0.005, 5.455, 8.026], [1.581, 8.185, 8.07], [-1.571, 2.725, 8.025], [-1.625, 8.144, 9.808], [-3.148, 5.504, 9.887], [-0.007, 0.046, 9.917], [1.568, 2.737, 9.894], [3.163, 5.447, 9.901], [1.598, 8.151, 9.982], [-1.526, 2.697, 9.937], [-0.002, 5.456, 9.96], [3.148, 3.63, 10.336], [-4.72, 6.368, 10.42], [1.596, 6.351, 10.491], [-0.04, 9.068, 10.416], [-1.584, 6.377, 10.385], [0.01, 3.64, 10.459], [-3.097, 3.676, 10.498], [4.71, 6.345, 10.453], [3.03, 3.559, 12.486], [-0.558, 9.004, 12.445], [-1.734, 6.587, 12.498], [-2.601, 4.002, 12.555], [4.713, 5.947, 12.574], [0.03, 3.614, 12.595], [1.62, 1.476, 12.847], [1.884, 5.767, 12.836], [1.724, 3.478, 14.97], [-1.204, 6.963, 15.052], [5.132, 5.483, 15.095], [-0.816, 3.484, 15.143], [-4.819, 5.576, 15.139], [1.414, 6.926, 15.106], [-2.194, 5.116, 16.526], [4.053, 7.324, 16.532], [4.1, 3.496, 16.469], [1.901, 8.958, 16.751], [2.09, 5.342, 17.006], [-4.172, 7.157, 17.034], [-0.013, 10.81, 17.494], [0.004, 7.112, 17.481], [0.136, 3.51, 17.548], [-3.8, 5.16, 18.871], [2.469, 7.266, 18.905], [2.543, 3.578, 18.958], [-1.186, 5.328, 19.008], [-1.196, 1.712, 18.979], [-1.13, 8.96, 18.959], [0.014, 10.764, 20.44], [0.054, 7.143, 20.426], [0.028, 3.538, 20.408], [2.053, 8.999, 20.972], [2.068, 5.327, 20.916], [-4.205, 7.103, 20.736], [-2.194, 5.468, 21.441], [4.062, 7.176, 21.406], [4.086, 3.407, 21.377]]}}, {"contact_face": "(001)", "contact_strains_percent": [2.1, -3.8], "area_angstrom2": 68.5, "formula": "Al40Ga32N72Rh25Te21", "electron_barrier_eV": 3.16, "hole_barrier_eV": 1.02, "interface_energy_J_per_m2": 2.18, "rough_electron_barrier_at_the_opposite_face_eV": 0.39, "k_mesh": [4, 4, 1], "largest_force_eV_per_angstrom": 0.047, "relaxation_settled": true, "thickest_mixed_layer_angstrom": 0.0, "contact_atoms": 46, "contact_atoms_over_3.6_angstrom_from_the_semiconductors": 36, "structure_from_the_learned_potential": {"lattice_angstrom": [[-3.145, 5.448, 0.0], [-7.864, -8.172, 0.0], [-0.191, -0.361, 36.785]], "species": ["Rh", "Rh", "Rh", "Te", "Te", "Te", "Rh", "Te", "Te", "Te", "Al", "Al", "Al", "Al", "Al", "N", "N", "N", "N", "N", "N", "N", "N", "Al", "Al", "Al", "Ga", "Ga", "Ga", "Ga", "Ga", "Ga", "N", "N", "Ga", "N", "N", "N", "N", "N", "N", "Ga", "Al", "Al", "Al", "Al", "Al", "Al", "Al", "Al", "N", "N", "N", "N", "N", "N", "N", "N", "Ga", "Ga", "Ga", "Ga", "Ga", "Ga", "Ga", "Ga", "N", "N", "N", "N", "N", "N", "N", "N", "Al", "Al", "Al", "Al", "Al", "Al", "Al", "Al", "N", "N", "N", "N", "N", "N", "N", "N", "Ga", "Ga", "Ga", "Ga", "Ga", "Ga", "Ga", "Ga", "N", "N", "N", "N", "N", "N", "N", "N", "Al", "Al", "Al", "Al", "Al", "Al", "Al", "Al", "N", "N", "N", "N", "N", "N", "N", "N", "Ga", "Ga", "Ga", "Ga", "Ga", "Ga", "Ga", "Ga", "N", "N", "N", "N", "N", "N", "N", "N", "Al", "Al", "Al", "Al", "Al", "Al", "Al", "Al", "N", "N", "N", "N", "N", "N", "N", "N", "Rh", "Rh", "Te", "Te", "Rh", "Te", "Rh", "Rh", "Te", "Te", "Te", "Rh", "Rh", "Rh", "Rh", "Te", "Te", "Te", "Rh", "Rh", "Rh", "Rh", "Rh", "Rh", "Te", "Te", "Te", "Rh", "Rh", "Rh", "Te", "Te", "Te", "Rh", "Rh", "Rh"], "cartesian_positions_angstrom": [[-3.566, 5.247, -14.721], [-8.883, -0.26, -14.651], [-6.225, 2.548, -14.688], [-6.938, -1.982, -14.591], [-1.73, 3.481, -14.535], [-4.292, 0.851, -14.569], [-2.114, 1.359, -12.943], [-5.097, 4.102, -12.928], [-7.3, -6.812, -12.723], [-7.513, 1.243, -12.766], [-3.087, 0.09, -10.621], [-6.32, -5.481, -10.406], [-6.354, 0.07, -10.484], [-4.704, 2.801, -10.528], [-10.964, -2.696, -10.38], [-7.911, -4.577, -9.977], [-4.732, 0.946, -10.058], [-3.104, 3.64, -9.969], [-1.542, 0.87, -9.831], [-9.419, -1.809, -9.764], [-6.286, -1.784, -10.018], [-3.182, -1.775, -9.98], [-4.781, -4.553, -9.794], [-9.49, -5.577, -10.656], [-7.864, -2.741, -9.973], [-4.724, -2.761, -10.445], [-4.708, 0.926, -7.986], [-1.584, 0.889, -7.891], [-9.468, -1.806, -7.792], [-3.129, 3.622, -7.947], [-3.138, -1.794, -7.967], [-4.732, -4.54, -7.851], [-9.453, -5.465, -7.267], [-7.83, -2.742, -7.376], [-6.234, -1.776, -7.886], [-4.696, -2.711, -7.29], [-4.719, 2.732, -7.335], [-0.012, -0.029, -7.257], [-3.172, 0.001, -7.299], [-6.273, 0.024, -7.297], [-6.304, -5.44, -7.237], [-7.889, -4.612, -7.896], [-7.849, -2.732, -5.383], [-6.277, 0.01, -5.368], [-4.719, 2.724, -5.394], [-6.293, -5.443, -5.334], [-4.703, -2.715, -5.366], [-3.153, 0.001, -5.378], [-9.446, -5.454, -5.356], [-0.01, -0.017, -5.351], [-9.427, -1.827, -4.843], [-4.713, -4.536, -4.831], [-3.139, -1.813, -4.831], [-7.87, -4.536, -4.828], [-6.29, -1.815, -4.845], [-4.718, 0.914, -4.829], [-3.152, 3.621, -4.821], [-1.577, 0.902, -4.824], [-9.436, -1.816, -2.846], [-4.718, -4.54, -2.846], [-3.145, -1.816, -2.846], [-7.864, -4.54, -2.846], [-6.291, -1.816, -2.846], [-4.718, 0.908, -2.846], [-3.145, 3.632, -2.846], [-1.573, 0.908, -2.846], [-7.864, -2.724, -2.178], [-6.291, 0.0, -2.178], [-4.718, 2.724, -2.178], [-6.291, -5.448, -2.178], [-4.718, -2.724, -2.178], [-3.145, 0.0, -2.178], [-9.436, -5.448, -2.178], [0.0, 0.0, -2.178], [-7.864, -2.724, -0.286], [-6.291, 0.0, -0.286], [-4.718, 2.724, -0.286], [-6.291, -5.448, -0.286], [-4.718, -2.724, -0.286], [-3.145, 0.0, -0.286], [-9.436, -5.448, -0.286], [0.0, 0.0, -0.286], [-9.436, -1.816, 0.286], [-4.718, -4.54, 0.286], [-3.145, -1.816, 0.286], [-7.864, -4.54, 0.286], [-6.291, -1.816, 0.286], [-4.718, 0.908, 0.286], [-3.145, 3.632, 0.286], [-1.573, 0.908, 0.286], [-9.436, -1.816, 2.252], [-4.718, -4.54, 2.252], [-3.145, -1.816, 2.252], [-7.864, -4.54, 2.252], [-6.291, -1.816, 2.252], [-4.718, 0.908, 2.252], [-3.145, 3.632, 2.252], [-1.573, 0.908, 2.252], [-7.864, -2.724, 2.919], [-6.291, 0.0, 2.919], [-4.718, 2.724, 2.919], [-6.291, -5.448, 2.919], [-4.718, -2.724, 2.919], [-3.145, 0.0, 2.919], [-9.436, -5.448, 2.919], [0.0, 0.0, 2.919], [-7.853, -2.719, 4.82], [-6.289, -0.005, 4.828], [-4.719, 2.716, 4.819], [-6.285, -5.442, 4.817], [-4.723, -2.722, 4.823], [-3.153, -0.001, 4.814], [-9.432, -5.445, 4.811], [0.003, 0.001, 4.815], [-9.429, -1.811, 5.38], [-4.718, -4.538, 5.396], [-3.149, -1.818, 5.374], [-7.859, -4.536, 5.386], [-6.291, -1.818, 5.419], [-4.723, 0.901, 5.392], [-3.142, 3.63, 5.368], [-1.576, 0.908, 5.362], [-1.589, 0.912, 7.316], [-3.142, -1.816, 7.334], [-9.419, -1.809, 7.339], [-4.701, -4.532, 7.366], [-7.862, -4.526, 7.352], [-3.14, 3.622, 7.33], [-4.737, 0.889, 7.379], [-6.298, -1.813, 7.424], [-7.865, -8.159, 7.934], [-4.719, 2.726, 7.959], [-3.139, -0.011, 7.992], [-9.422, -5.453, 7.981], [-6.315, 0.004, 8.056], [-6.285, -5.44, 8.024], [-4.695, -2.722, 8.045], [-7.887, -2.73, 8.058], [-0.052, -0.02, 9.787], [-4.69, 2.64, 9.854], [-3.192, 0.05, 9.905], [-9.42, -5.447, 9.89], [-6.319, -5.43, 9.901], [-4.739, -2.659, 9.952], [-6.227, -0.037, 10.021], [-7.818, -2.711, 9.995], [-3.138, 3.632, 10.275], [-4.715, 0.91, 10.415], [-6.287, -1.828, 10.461], [-1.582, 0.912, 10.394], [-9.498, -1.809, 10.463], [-3.077, -1.806, 10.486], [-7.868, -4.545, 10.486], [-4.73, -4.537, 10.528], [-2.941, 3.738, 12.31], [-1.707, 1.02, 12.518], [-10.175, -1.913, 12.513], [-2.37, -1.546, 12.514], [-7.824, -4.812, 12.604], [-5.206, -4.173, 12.56], [-3.414, -3.204, 14.225], [-5.815, -5.997, 14.306], [-1.867, 2.963, 14.434], [-4.693, 0.454, 14.2], [-7.085, -2.266, 14.356], [-0.591, -0.484, 14.593], [-2.657, 0.917, 15.763], [-5.048, -1.562, 15.847], [-7.666, -4.401, 15.787], [-2.343, -1.685, 16.262], [-4.91, -4.306, 16.279], [-7.436, -7.056, 16.408], [-2.645, 3.815, 16.833], [-5.357, 1.144, 16.702], [-7.906, -1.604, 16.762], [-1.283, -0.028, 18.205], [-3.942, -2.72, 18.276], [-6.447, -5.38, 18.286], [-3.19, 1.699, 18.227], [-5.82, -0.962, 18.292], [-8.396, -3.713, 18.258], [-2.679, 3.847, 19.725], [-5.271, 1.166, 19.707], [-7.892, -1.619, 19.77], [-2.296, -1.613, 20.195], [-4.946, -4.348, 20.315], [-7.5, -7.072, 20.206], [-2.439, 1.088, 20.676], [-5.058, -1.605, 20.742], [-7.739, -4.416, 20.723]]}, "structure_relaxed_in_r2scan": {"lattice_angstrom": [[-3.145, 5.448, 0.0], [-7.864, -8.172, 0.0], [-0.092, -0.342, 36.762]], "species": ["Rh", "Rh", "Rh", "Te", "Te", "Te", "Rh", "Te", "Te", "Te", "Al", "Al", "Al", "Al", "Al", "N", "N", "N", "N", "N", "N", "N", "N", "Al", "Al", "Al", "Ga", "Ga", "Ga", "Ga", "Ga", "Ga", "N", "N", "Ga", "N", "N", "N", "N", "N", "N", "Ga", "Al", "Al", "Al", "Al", "Al", "Al", "Al", "Al", "N", "N", "N", "N", "N", "N", "N", "N", "Ga", "Ga", "Ga", "Ga", "Ga", "Ga", "Ga", "Ga", "N", "N", "N", "N", "N", "N", "N", "N", "Al", "Al", "Al", "Al", "Al", "Al", "Al", "Al", "N", "N", "N", "N", "N", "N", "N", "N", "Ga", "Ga", "Ga", "Ga", "Ga", "Ga", "Ga", "Ga", "N", "N", "N", "N", "N", "N", "N", "N", "Al", "Al", "Al", "Al", "Al", "Al", "Al", "Al", "N", "N", "N", "N", "N", "N", "N", "N", "Ga", "Ga", "Ga", "Ga", "Ga", "Ga", "Ga", "Ga", "N", "N", "N", "N", "N", "N", "N", "N", "Al", "Al", "Al", "Al", "Al", "Al", "Al", "Al", "N", "N", "N", "N", "N", "N", "N", "N", "Rh", "Rh", "Te", "Te", "Rh", "Te", "Rh", "Rh", "Te", "Te", "Te", "Rh", "Rh", "Rh", "Rh", "Te", "Te", "Te", "Rh", "Rh", "Rh", "Rh", "Rh", "Rh", "Te", "Te", "Te", "Rh", "Rh", "Rh", "Te", "Te", "Te", "Rh", "Rh", "Rh"], "cartesian_positions_angstrom": [[-3.609, 5.227, -14.735], [-8.952, -0.312, -14.679], [-6.297, 2.519, -14.684], [-7.032, -2.051, -14.574], [-1.835, 3.414, -14.55], [-4.359, 0.815, -14.584], [-2.19, 1.275, -12.935], [-5.115, 4.042, -12.974], [-7.36, -6.832, -12.724], [-7.568, 1.195, -12.757], [-3.08, 0.108, -10.642], [-6.314, -5.476, -10.456], [-6.363, 0.082, -10.512], [-4.699, 2.792, -10.571], [-10.963, -2.707, -10.403], [-7.91, -4.567, -9.987], [-4.736, 0.942, -10.03], [-3.105, 3.63, -9.956], [-1.528, 0.869, -9.818], [-9.401, -1.811, -9.779], [-6.289, -1.788, -10.025], [-3.176, -1.773, -9.982], [-4.781, -4.554, -9.777], [-9.505, -5.595, -10.68], [-7.875, -2.737, -10.188], [-4.71, -2.776, -10.473], [-4.71, 0.925, -8.007], [-1.569, 0.896, -7.902], [-9.44, -1.812, -7.83], [-3.128, 3.623, -7.969], [-3.141, -1.787, -7.996], [-4.733, -4.54, -7.863], [-9.441, -5.451, -7.268], [-7.828, -2.739, -7.312], [-6.258, -1.791, -7.93], [-4.704, -2.701, -7.29], [-4.721, 2.734, -7.328], [0.005, -0.026, -7.253], [-3.167, 0.009, -7.294], [-6.272, 0.01, -7.294], [-6.314, -5.441, -7.239], [-7.885, -4.58, -7.938], [-7.848, -2.73, -5.379], [-6.278, 0.006, -5.38], [-4.72, 2.726, -5.404], [-6.298, -5.444, -5.349], [-4.708, -2.71, -5.381], [-3.153, 0.003, -5.389], [-9.441, -5.449, -5.369], [-0.004, -0.014, -5.362], [-9.429, -1.823, -4.824], [-4.714, -4.534, -4.827], [-3.14, -1.811, -4.824], [-7.869, -4.537, -4.811], [-6.287, -1.812, -4.825], [-4.718, 0.916, -4.822], [-3.152, 3.622, -4.815], [-1.575, 0.905, -4.819], [-9.436, -1.816, -2.846], [-4.718, -4.54, -2.846], [-3.145, -1.816, -2.846], [-7.864, -4.54, -2.846], [-6.291, -1.816, -2.846], [-4.718, 0.908, -2.846], [-3.145, 3.632, -2.846], [-1.573, 0.908, -2.846], [-7.864, -2.724, -2.178], [-6.291, 0.0, -2.178], [-4.718, 2.724, -2.178], [-6.291, -5.448, -2.178], [-4.718, -2.724, -2.178], [-3.145, 0.0, -2.178], [-9.436, -5.448, -2.178], [0.0, 0.0, -2.178], [-7.864, -2.724, -0.286], [-6.291, 0.0, -0.286], [-4.718, 2.724, -0.286], [-6.291, -5.448, -0.286], [-4.718, -2.724, -0.286], [-3.145, 0.0, -0.286], [-9.436, -5.448, -0.286], [0.0, 0.0, -0.286], [-9.436, -1.816, 0.286], [-4.718, -4.54, 0.286], [-3.145, -1.816, 0.286], [-7.864, -4.54, 0.286], [-6.291, -1.816, 0.286], [-4.718, 0.908, 0.286], [-3.145, 3.632, 0.286], [-1.573, 0.908, 0.286], [-9.436, -1.816, 2.252], [-4.718, -4.54, 2.252], [-3.145, -1.816, 2.252], [-7.864, -4.54, 2.252], [-6.291, -1.816, 2.252], [-4.718, 0.908, 2.252], [-3.145, 3.632, 2.252], [-1.573, 0.908, 2.252], [-7.864, -2.724, 2.919], [-6.291, 0.0, 2.919], [-4.718, 2.724, 2.919], [-6.291, -5.448, 2.919], [-4.718, -2.724, 2.919], [-3.145, 0.0, 2.919], [-9.436, -5.448, 2.919], [0.0, 0.0, 2.919], [-7.856, -2.72, 4.826], [-6.292, -0.005, 4.835], [-4.721, 2.716, 4.826], [-6.288, -5.443, 4.822], [-4.726, -2.723, 4.828], [-3.154, -0.001, 4.82], [-9.434, -5.446, 4.817], [0.001, -0.0, 4.82], [-9.43, -1.811, 5.377], [-4.721, -4.538, 5.393], [-3.152, -1.819, 5.367], [-7.86, -4.536, 5.384], [-6.293, -1.82, 5.416], [-4.724, 0.901, 5.386], [-3.144, 3.63, 5.363], [-1.577, 0.908, 5.356], [-1.588, 0.911, 7.317], [-3.144, -1.817, 7.334], [-9.42, -1.809, 7.342], [-4.706, -4.533, 7.371], [-7.864, -4.528, 7.356], [-3.139, 3.623, 7.332], [-4.738, 0.89, 7.38], [-6.3, -1.816, 7.426], [-7.864, -8.159, 7.926], [-4.72, 2.728, 7.945], [-3.138, -0.012, 7.979], [-9.423, -5.455, 7.972], [-6.316, 0.002, 8.043], [-6.288, -5.442, 8.021], [-4.696, -2.724, 8.044], [-7.888, -2.73, 8.057], [-0.058, -0.025, 9.788], [-4.685, 2.646, 9.844], [-3.188, 0.055, 9.898], [-9.422, -5.445, 9.887], [-6.335, -5.434, 9.903], [-4.737, -2.655, 9.954], [-6.225, -0.038, 10.009], [-7.824, -2.716, 10.003], [-3.139, 3.631, 10.265], [-4.716, 0.912, 10.388], [-6.287, -1.826, 10.455], [-1.582, 0.911, 10.383], [-9.51, -1.812, 10.481], [-3.07, -1.8, 10.484], [-7.873, -4.546, 10.488], [-4.739, -4.541, 10.53], [-2.927, 3.703, 12.323], [-1.7, 1.02, 12.524], [-10.195, -1.941, 12.524], [-2.364, -1.548, 12.514], [-7.792, -4.782, 12.634], [-5.189, -4.198, 12.551], [-3.417, -3.219, 14.231], [-5.81, -6.001, 14.286], [-1.864, 2.962, 14.463], [-4.67, 0.452, 14.162], [-7.083, -2.276, 14.312], [-0.607, -0.491, 14.609], [-2.672, 0.891, 15.757], [-5.066, -1.556, 15.775], [-7.646, -4.394, 15.767], [-2.362, -1.684, 16.284], [-4.929, -4.312, 16.26], [-7.439, -7.044, 16.397], [-2.624, 3.846, 16.841], [-5.38, 1.133, 16.686], [-7.941, -1.605, 16.713], [-1.229, 0.042, 18.187], [-3.961, -2.695, 18.244], [-6.442, -5.358, 18.277], [-3.214, 1.709, 18.205], [-5.827, -0.956, 18.255], [-8.389, -3.7, 18.255], [-2.691, 3.829, 19.676], [-5.294, 1.137, 19.685], [-7.878, -1.621, 19.728], [-2.318, -1.619, 20.162], [-4.916, -4.375, 20.283], [-7.506, -7.073, 20.187], [-2.436, 1.062, 20.64], [-5.082, -1.616, 20.737], [-7.764, -4.456, 20.713]]}}], "notes_on_the_results": {"notes": ["the search could add or remove atoms at the chemical potentials given, as if from a reservoir, and the interface energy includes what that gained; had the two crystals been their only source, with pure elements left over or the alloy's proportions shifted, the same cells would give 2.34 J/m², or less if those elements reacted in turn"]}, "run_times": ["structure search with the learned potential PET-MAD, 2 runs (190 to 193 atoms): 1,048 to 1,060 s each on 16 vCPUs (AMD EPYC).", "r²SCAN relaxation in our DFT code, 2 runs (190 to 193 atoms): 271 to 414 s each on 16 vCPUs (AMD EPYC).", "r²SCAN single point in our DFT code (193 atoms): 2,401 s on 16 vCPUs (Intel Xeon).", "r²SCAN single point in our DFT code (190 atoms): 305 s on 16 vCPUs (AMD EPYC)."]}